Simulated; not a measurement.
{"formula": "Mg3VIr4", "space_group": "P4/mmm", "property": "electric field gradients and quadrupole couplings", "method": {"name": "r²SCAN", "program": "dft", "known_error": "These runs use's own PAW data, which differ from the ground state's."}, "notes": ["The gradients are for atoms at rest. Vzz is the tensor's principal value of largest size. A coupling is the size of eQVzz/h, for the isotope's tabulated quadrupole moment Q (Stone, IAEA, INDC(NDS)-0833, 2021). A site's number counts its element's sites in the structure's order.", "Spin–orbit coupling is left out, which can move the gradients at and beside Ir. In our tests it moved some heavy elements' by next to nothing, and Bi's in Bi₂Se₃ by over half."], "caution": "Some of these results are doubtful; see the notes after them.", "values": {"sites": {"Mg1": {"Vzz_1e21_V_per_m2": -0.02}, "Mg2": {"Vzz_1e21_V_per_m2": -0.16, "asymmetry": 0.0, "isotope": "25Mg", "quadrupole_coupling_size_MHz": 0.792, "highest_NQR_line_MHz": 0.237}, "Mg3": {"Vzz_1e21_V_per_m2": -0.07, "asymmetry": 0.0, "isotope": "25Mg", "quadrupole_coupling_size_MHz": 0.347, "highest_NQR_line_MHz": 0.104}, "V": {"Vzz_1e21_V_per_m2": -1.19, "asymmetry": 0.0, "isotope": "51V", "quadrupole_coupling_size_MHz": 1.49, "highest_NQR_line_MHz": 0.32}, "Ir": {"Vzz_1e21_V_per_m2": -3.48, "asymmetry": 0.86, "Vzz_axis": "at right angles to c", "isotope": "191Ir", "quadrupole_coupling_size_MHz": 68.7, "highest_NQR_line_MHz": 38.4}}}, "structure": {"cell": {"a": 4.306, "c": 6.171}, "sites": [["Mg", "1a", 0, 0, 0], ["Mg", "1b", 0, 0, 0.5], ["Mg", "1c", 0.5, 0.5, 0], ["V", "1d", 0.5, 0.5, 0.5], ["Ir", "4i", 0, 0.5, 0.2606]], "relaxed_in": "r²SCAN", "starting_structure": "a guess, made by putting other elements into another crystal's structure, and relaxing or resizing it with learned potentials"}, "ground_state": {"method": "r²SCAN", "program": "dft", "energy_above_hull_meV_per_atom": 0, "magnetic_order": "none"}, "notes_on_the_results": {"notes": ["At Ir, a coarser mesh of k-points changes the gradient by 8%.", "By Löwdin's projections in the DFT code, Ir's d orbitals hold 8.35 electrons, and dxy + dx²−y² − (dxz + dyz)/2 − dz² is −0.14, with z along the axis of Vzz. These counts move charge from anions to cations, so they compare only between sites with like neighbours, and to about 0.03 electron. A positive imbalance makes Vzz more positive, but uneven p orbitals, which aren't counted, often outweigh it.", "The gradient at Ir is less sure than the known error says.", "At Mg1, Mg2, Mg3 and V, a coarser mesh of k-points may change the gradient by up to a quarter, or by 0.04 × 10²¹ V/m² where it is small.", "At Mg1 the asymmetry comes out as 0.00, and 25Mg's coupling and highest NQR line as 0.117 and 0.035 MHz. Only Vzz is given as a value, and it shows only that the gradient is near zero, since in a metal so small a one may be mostly the k-mesh's noise.", "Where the asymmetry is near 1, Vzz's sign and axis say little."]}, "run_times": {"this_property": ["r²SCAN single point with electric field gradients (8 atoms, 3,528 k-points): 76 s on 4 vCPUs (Intel Xeon).", "r²SCAN single point with electric field gradients on a coarser k-mesh as a check (8 atoms, 1,694 k-points): 63 s on 4 vCPUs (Intel Xeon).", "r²SCAN single point (8 atoms, 768 k-points): 18 s on 4 vCPUs (AMD EPYC).", "Together these used 10 vCPU-minutes."]}}